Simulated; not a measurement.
{"material": "amorphous SiO₂/largely crystalline HfO₂ with an oxide layer of 75% Sn and 25% La", "family": "dipole layers between amorphous silica and largely crystalline hafnia", "design": {"dopant": "Sn", "codopant": "La", "share": 25}, "added_cations_1e14_per_cm2": {"La": 1.81, "Sn": 5.44}, "method": "Learned potentials made this structure. NEP89 quenched the two films, and PET-MAD relaxed them, and then, with every mass set to 25 u, melted the middle of the stack at 5000 K, held it at 3200 K for 4.5 ps, cooled it to 1400 K in 9 ps and then to 100 K, and relaxed it. r²SCAN at 500 eV (PAW, Γ point, dipole correction) then relaxed it for up to 12 steps, towards 0.12 eV/Å. Atoms tagged 0 stayed where the potentials put them, and those tagged 2 moved as one body. The undoped stacks' and crystalline oxides' values were calculated beforehand in the DFT code, with the same PAW files. A threshold shift is the vacuum step of a blank, which is the same stack with a layer of HfO₂, less this stack's.", "check_against_measurements": "This method missed its check: for six elements, differences between mean shifts were 0.32 V off, where 0.25 was allowed and predicting no change gives 0.44. That supports a large change's direction, and not its size. The other quantities are unchecked. No measured shift was compared for Sn.", "limits": "There is no silicon channel, gate metal or fixed charge, and the layer was put at the interface by hand. The potentials have no explicit long-range electrostatics. PET-MAD's energies favour large dipoles more than r²SCAN's do, so it probably exaggerates differences between layers. The slab's free faces can set its gap. The melt's height is fixed by an assumed volume for each oxide, which the added thickness mostly repeats.", "note": "This is one small glass. Its step scatters from glass to glass by 0.6 to 1.2 V, depending on the layer, so only the mean of many is a prediction. A state's shares are as the DFT code divides it among the atoms, and another division would give other shares.", "zero_of_the_shifts": "The blank only adds HfO₂ to HfO₂, which should shift nothing, yet its vacuum step lies 0.26 ± 0.05 V from that of the stack with no layer, for an unknown cause. So the zero of these shifts is unsure by about that much, and those from the blank were mostly more negative than the measured ones. This layer's mean shift is negative from the blank and positive from the stack with no layer, so the calculation doesn't show which way it moves a threshold.", "threshold_shift_of_all_cells_V": {"mean": -0.218, "standard_error": 0.074, "cells": 124, "mean_from_the_stack_with_no_layer": 0.048}, "r2SCAN": {"vacuum_step_hafnia_less_silica_eV": -1.158, "slab_gap_eV": 3.319, "highest_filled_state_shares": {"Si": 0.0, "O": 0.95, "Hf": 0.02, "Sn": 0.01, "La": 0.02}, "lowest_empty_state_shares": {"Si": 0.06, "O": 0.57, "Hf": 0.03, "Sn": 0.32, "La": 0.02}, "threshold_shift_V": -0.934, "largest_force_left_eV_per_angstrom": 0.104, "dopants": {"La": {"effective_coordination_number": 4.26, "oxygen_bond_angstrom": 2.412, "share_of_its_oxygens_on_Si": 0.0, "share_of_its_oxygens_on_Hf": 0.86}, "Sn": {"effective_coordination_number": 5.03, "oxygen_bond_angstrom": 2.032, "share_of_its_oxygens_on_Si": 0.19, "share_of_its_oxygens_on_Hf": 0.74}}, "Si_O_Si_bridges": 44, "oxygens_on_one_Si": 9, "O_O_bonds": 0}, "structure_from_the_learned_potentials": {"cell_angstrom": [10.5, 10.5, 29.0], "elements": "Si O Si Si Si O O O O Si O O Si O O O O O Si O O Si O O Si Si O Si O Si O O O O Si O O Si O Si O O O Si Si O Si Si Si O Si O O O Si O O O O O O O O Si O O O O O Si O O O Hf Hf Hf Hf Hf Hf O Hf O Hf O O O O O Hf Hf O O O O Hf O O O Hf O O O O O Hf O O O O Hf Hf Hf Hf O O O O O O O O Hf O Hf O O O Hf O O O O Hf O O O O Hf O Hf O O Hf O O O O Sn O La Sn O O Sn O O O O Sn O O O O O La Sn Sn", "tags": "11110110001110111110001100100110001001000111100100111100011001000011011112122121111121212221122221111212121121221211221111211221112211222222122211111111111111111111111", "positions_angstrom": [[4.493, 4.029, 15.814], [8.377, 0.107, 12.078], [5.896, 7.425, 11.626], [2.386, 7.493, 9.299], [8.864, 7.868, 6.163], [8.839, 0.889, 9.711], [1.712, 6.504, 10.341], [5.533, 2.681, 6.5], [7.373, 4.471, 5.86], [2.384, 2.802, 8.716], [2.861, 10.344, 12.143], [9.254, 3.669, 10.0], [4.128, 4.996, 12.759], [10.433, 10.126, 8.391], [4.976, 10.441, 10.378], [8.763, 8.7, 10.098], [4.169, 4.476, 14.276], [3.036, 1.5, 9.438], [7.88, 7.556, 9.294], [9.747, 3.645, 5.212], [7.304, 3.575, 8.305], [9.928, 2.061, 5.592], [5.326, 6.022, 12.283], [0.298, 10.167, 11.185], [4.35, 5.27, 8.62], [6.373, 3.944, 7.011], [2.532, 8.968, 10.009], [0.784, 9.171, 7.379], [3.167, 4.187, 8.501], [1.385, 6.438, 12.005], [0.304, 5.11, 11.586], [6.188, 0.344, 5.482], [8.029, 0.079, 7.327], [1.421, 7.861, 8.065], [0.105, 3.613, 10.877], [2.064, 2.247, 7.253], [4.922, 0.519, 7.834], [5.477, 3.552, 10.734], [10.311, 8.581, 6.242], [8.949, 4.845, 5.993], [3.718, 6.763, 8.7], [8.959, 8.66, 14.451], [8.864, 0.601, 16.055], [8.544, 4.53, 8.864], [4.57, 1.043, 9.302], [1.906, 10.106, 6.696], [2.13, 1.106, 6.119], [9.204, 10.148, 10.752], [5.07, 1.144, 6.334], [5.334, 5.141, 7.352], [4.464, 10.069, 11.865], [4.694, 8.477, 11.98], [5.361, 2.391, 9.623], [8.254, 5.988, 9.518], [7.746, 10.481, 5.721], [3.649, 1.097, 5.536], [9.071, 6.394, 5.488], [5.329, 4.929, 9.88], [4.262, 3.657, 11.816], [9.815, 1.931, 7.221], [0.899, 1.515, 5.121], [5.33, 0.49, 12.896], [9.45, 4.824, 7.55], [9.256, 0.728, 8.16], [8.181, 7.773, 7.648], [7.981, 8.925, 5.282], [2.73, 5.713, 12.548], [6.82, 3.147, 11.546], [8.751, 1.072, 5.004], [1.738, 9.406, 11.372], [6.39, 7.598, 10.04], [1.214, 3.149, 9.804], [1.26, 9.542, 14.894], [7.178, 9.102, 23.567], [9.936, 4.648, 13.49], [8.928, 6.518, 22.468], [5.425, 1.266, 22.465], [2.051, 2.436, 17.593], [5.426, 6.515, 22.469], [9.317, 6.084, 15.353], [7.075, 5.066, 19.884], [10.34, 2.862, 12.31], [0.326, 7.857, 15.24], [1.429, 8.092, 12.226], [1.925, 10.397, 23.936], [8.938, 1.078, 20.325], [0.181, 5.109, 21.988], [1.861, 1.521, 15.873], [0.177, 9.104, 23.567], [1.926, 6.516, 22.472], [0.173, 10.358, 21.983], [8.21, 3.386, 17.008], [0.538, 8.46, 19.061], [3.674, 10.353, 21.981], [0.177, 3.852, 23.569], [7.178, 2.379, 22.177], [1.924, 2.702, 23.993], [1.855, 0.852, 20.385], [7.081, 1.834, 16.058], [3.437, 1.005, 18.006], [10.224, 5.94, 18.215], [8.928, 7.953, 23.995], [5.514, 3.87, 19.497], [5.426, 10.394, 23.938], [3.873, 4.911, 19.849], [0.178, 7.635, 22.177], [8.866, 9.118, 20.104], [8.92, 6.31, 20.378], [8.924, 10.395, 23.942], [8.959, 7.624, 18.747], [8.928, 1.267, 22.467], [3.677, 9.102, 23.566], [0.146, 10.222, 19.888], [1.926, 7.956, 23.996], [8.873, 3.832, 19.78], [5.465, 6.245, 20.447], [7.178, 10.352, 21.982], [3.676, 7.628, 22.18], [1.582, 7.18, 16.598], [3.269, 8.844, 19.365], [7.227, 8.994, 18.188], [7.276, 10.389, 19.713], [0.176, 2.386, 22.174], [3.627, 0.134, 19.806], [4.309, 8.457, 16.782], [7.178, 7.629, 22.178], [8.924, 5.144, 23.939], [9.673, 4.662, 16.657], [7.216, 6.343, 18.277], [10.43, 3.607, 15.139], [5.427, 2.702, 23.992], [3.673, 5.101, 21.986], [0.329, 4.822, 19.79], [6.248, 0.009, 15.822], [7.174, 5.103, 21.984], [3.676, 2.379, 22.178], [5.424, 5.144, 23.941], [3.675, 3.851, 23.569], [8.928, 2.703, 23.995], [1.924, 1.268, 22.464], [5.492, 0.674, 20.302], [5.427, 7.954, 23.992], [7.177, 3.85, 23.567], [1.926, 5.145, 23.948], [0.51, 6.397, 13.555], [0.158, 0.977, 18.317], [7.797, 2.147, 14.197], [7.878, 9.326, 16.18], [8.106, 5.218, 13.236], [3.751, 10.367, 15.828], [7.044, 1.479, 12.55], [6.768, 7.627, 15.663], [9.502, 8.314, 16.9], [5.512, 6.935, 17.185], [7.166, 7.852, 12.496], [0.256, 3.492, 17.994], [3.189, 3.835, 16.771], [5.524, 5.154, 16.336], [2.215, 7.463, 18.438], [3.858, 6.225, 18.317], [5.236, 2.569, 15.783], [2.173, 3.758, 19.553], [1.862, 6.261, 20.172], [7.382, 1.264, 18.22], [0.04, 1.012, 14.53], [9.106, 2.242, 18.574], [7.856, 6.975, 14.098]]}, "structure_after_r2SCAN": {"cell_angstrom": [10.5, 10.5, 29.0], "elements": "Si O Si Si Si O O O O Si O O Si O O O O O Si O O Si O O Si Si O Si O Si O O O O Si O O Si O Si O O O Si Si O Si Si Si O Si O O O Si O O O O O O O O Si O O O O O Si O O O Hf Hf Hf Hf Hf Hf O Hf O Hf O O O O O Hf Hf O O O O Hf O O O Hf O O O O O Hf O O O O Hf Hf Hf Hf O O O O O O O O Hf O Hf O O O Hf O O O O Hf O O O O Hf O Hf O O Hf O O O O Sn O La Sn O O Sn O O O O Sn O O O O O La Sn Sn", "tags": "11110110001110111110001100100110001001000111100100111100011001000011011112122121111121212221122221111212121121221211221111211221112211222222122211111111111111111111111", "positions_angstrom": [[4.787, 3.889, 15.726], [8.367, 0.034, 12.05], [6.01, 7.407, 11.656], [2.385, 7.478, 9.286], [8.864, 7.868, 6.163], [8.866, 0.881, 9.72], [1.684, 6.48, 10.299], [5.533, 2.681, 6.5], [7.373, 4.471, 5.86], [2.384, 2.802, 8.716], [2.895, 10.266, 12.166], [9.253, 3.68, 10.008], [4.268, 4.977, 12.756], [10.433, 10.126, 8.391], [4.971, 10.423, 10.379], [8.83, 8.675, 10.079], [4.261, 4.448, 14.274], [3.051, 1.513, 9.453], [7.915, 7.555, 9.291], [9.747, 3.645, 5.212], [7.304, 3.575, 8.305], [9.928, 2.061, 5.592], [5.494, 5.978, 12.306], [0.33, 10.139, 11.21], [4.35, 5.27, 8.62], [6.373, 3.944, 7.011], [2.552, 8.933, 10.022], [0.784, 9.171, 7.379], [3.167, 4.187, 8.501], [1.495, 6.36, 11.974], [0.468, 4.98, 11.596], [6.188, 0.344, 5.482], [8.029, 0.079, 7.327], [1.421, 7.861, 8.065], [0.115, 3.542, 10.846], [2.064, 2.247, 7.253], [4.922, 0.519, 7.834], [5.526, 3.523, 10.72], [10.311, 8.581, 6.242], [8.949, 4.845, 5.993], [3.718, 6.763, 8.7], [9.27, 8.462, 14.369], [9.168, 0.436, 15.915], [8.546, 4.53, 8.864], [4.577, 1.035, 9.305], [1.906, 10.106, 6.696], [2.13, 1.106, 6.119], [9.235, 10.124, 10.745], [5.07, 1.144, 6.334], [5.334, 5.141, 7.352], [4.507, 10.028, 11.87], [4.792, 8.447, 12.015], [5.391, 2.371, 9.607], [8.272, 5.985, 9.52], [7.746, 10.481, 5.721], [3.649, 1.097, 5.536], [9.071, 6.394, 5.488], [5.332, 4.91, 9.879], [4.347, 3.617, 11.836], [9.815, 1.931, 7.221], [0.899, 1.515, 5.121], [5.37, 0.451, 12.91], [9.45, 4.824, 7.55], [9.256, 0.728, 8.16], [8.181, 7.773, 7.648], [7.981, 8.925, 5.282], [2.934, 5.767, 12.423], [6.871, 3.089, 11.523], [8.751, 1.072, 5.004], [1.758, 9.348, 11.384], [6.439, 7.612, 10.056], [1.176, 3.096, 9.739], [1.574, 9.351, 14.888], [7.619, 8.73, 23.429], [10.106, 4.498, 13.479], [9.369, 6.146, 22.33], [5.867, 0.894, 22.328], [2.43, 2.172, 17.502], [5.867, 6.144, 22.331], [9.507, 5.816, 15.283], [7.495, 4.71, 19.741], [10.377, 2.742, 12.245], [0.641, 7.667, 15.185], [1.42, 8.024, 12.219], [2.366, 10.025, 23.798], [9.373, 0.743, 20.184], [0.622, 4.738, 21.851], [2.238, 1.363, 15.725], [0.618, 8.733, 23.43], [2.367, 6.144, 22.334], [0.614, 9.987, 21.846], [8.482, 3.128, 16.989], [0.974, 8.15, 18.921], [4.116, 9.982, 21.844], [0.618, 3.481, 23.432], [7.619, 2.007, 22.04], [2.365, 2.331, 23.855], [2.283, 0.512, 20.246], [7.326, 1.655, 16.008], [3.779, 0.683, 17.865], [10.631, 5.651, 18.089], [9.369, 7.582, 23.857], [5.924, 3.541, 19.328], [5.867, 10.023, 23.8], [4.289, 4.586, 19.703], [0.619, 7.263, 22.04], [9.291, 8.801, 19.949], [9.356, 5.972, 20.242], [9.366, 10.024, 23.804], [9.368, 7.306, 18.628], [9.369, 0.895, 22.329], [4.118, 8.731, 23.428], [0.577, 9.904, 19.748], [2.368, 7.584, 23.858], [9.295, 3.493, 19.664], [5.908, 5.899, 20.3], [7.62, 9.981, 21.844], [4.117, 7.257, 22.042], [1.917, 6.906, 16.475], [3.699, 8.513, 19.315], [7.523, 8.655, 18.099], [7.68, 10.057, 19.609], [0.617, 2.015, 22.037], [4.052, -0.183, 19.667], [4.573, 8.156, 16.722], [7.619, 7.257, 22.041], [9.365, 4.773, 23.801], [9.92, 4.422, 16.601], [7.663, 6.007, 18.132], [10.654, 3.38, 15.062], [5.868, 2.331, 23.854], [4.114, 4.73, 21.848], [0.74, 4.512, 19.661], [6.544, -0.189, 15.773], [7.615, 4.731, 21.846], [4.117, 2.008, 22.04], [5.866, 4.772, 23.804], [4.116, 3.479, 23.431], [9.369, 2.332, 23.857], [2.365, 0.896, 22.326], [5.912, 0.368, 20.176], [5.868, 7.582, 23.854], [7.618, 3.479, 23.429], [2.368, 4.774, 23.811], [0.74, 6.217, 13.556], [0.584, 0.673, 18.175], [7.977, 2.068, 14.151], [8.201, 9.15, 16.112], [8.322, 5.143, 13.076], [4.025, 10.088, 15.687], [7.1, 1.442, 12.556], [7.068, 7.474, 15.585], [9.833, 8.12, 16.81], [5.919, 6.727, 17.122], [7.293, 7.825, 12.508], [0.613, 3.2, 17.841], [3.56, 3.633, 16.769], [5.88, 4.979, 16.192], [2.667, 7.188, 18.28], [4.295, 5.946, 18.218], [5.523, 2.429, 15.601], [2.571, 3.423, 19.432], [2.289, 5.93, 20.018], [7.785, 0.924, 18.121], [0.381, 0.869, 14.442], [9.508, 1.911, 18.434], [8.102, 6.852, 13.997]]}, "run_times": ["melt and quench of 2 cells with the learned potential PET-MAD, 64 runs (167 atoms): 2,199 to 6,487 s each on 4 vCPUs (AMD EPYC, Intel Xeon).", "r²SCAN relaxation, 127 runs (167 atoms): 126 to 1,233 s each on 16 vCPUs (AMD EPYC, Intel Xeon).", "HSE06 single point, 4 runs (167 atoms): 661 to 1,401 s each on 16 vCPUs (AMD EPYC, Intel Xeon)."]}